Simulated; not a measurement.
{"formula": "YScIrO6", "space_group": "P-31c", "property": "electric field gradients and quadrupole couplings", "method": {"name": "r²SCAN", "program": "dft", "known_error": "These runs use the DFT code's usual PAW data, as the ground state did."}, "notes": ["The gradients are for atoms at rest. Vzz is the tensor's principal value of largest size. A coupling is the size of eQVzz/h, for the isotope's tabulated quadrupole moment Q (Stone, IAEA, INDC(NDS)-0833, 2021).", "Spin–orbit coupling is left out, which can move the gradients at and beside Ir. In our tests it moved some heavy elements' by next to nothing, and Bi's in Bi₂Se₃ by over half.", "The gradients are those of the magnetic state, whose order, uneven filling of the orbitals or slight distortion can give a site a gradient or an asymmetry that the structure's symmetry forbids. Where it makes a site's atoms differ, the largest is given. An NQR line leaves out the hyperfine field of that order, which would split it.", "The gradient at Ir depends on how its open d shell is filled, which spin–orbit coupling, left out here, can change. In our tests on four salts of Fe with nearly degenerate d orbitals, the splittings were mostly 1.6 to 3 times too large.", "The remaining notes are on the crystal's structure and ground state.", "With spin–orbit coupling a gap in r²SCAN is usually too narrow, so it needn't be nearer the real one than the gap without.", "The magnetic orders were compared without spin–orbit coupling, which is strong on Ir, and can change which is lowest.", "r²SCAN can choose the wrong magnetic order, or give one to a crystal that really has none."], "caution": "The crystal's structure or ground state is in some doubt; see the notes after the results.", "values": {"sites": {"Y": {"Vzz_1e21_V_per_m2": -1.71, "asymmetry": 0.08}, "Sc": {"Vzz_1e21_V_per_m2": 1.85, "asymmetry": 0.0, "isotope": "45Sc", "quadrupole_coupling_size_MHz": 9.82, "highest_NQR_line_MHz": 2.1}, "Ir": {"Vzz_1e21_V_per_m2": 0.81, "asymmetry": 0.36, "Vzz_axis": "at 51° to its shortest bond (to O)", "isotope": "191Ir", "quadrupole_coupling_size_MHz": 16.1, "highest_NQR_line_MHz": 8.21}, "O": {"Vzz_1e21_V_per_m2": 7.54, "asymmetry": 0.03, "isotope": "17O", "quadrupole_coupling_size_MHz": 4.67, "highest_NQR_line_MHz": 1.4}}}, "structure": {"cell": {"a": 5.24, "c": 9.632}, "sites": [["Y", "2b", 0, 0, 0], ["Sc", "2c", "1/3", "2/3", 0.25], ["Ir", "2d", "2/3", "1/3", 0.25], ["O", "12i", 0.0241, 0.3661, 0.638]], "relaxed_in": "r²SCAN", "starting_structure": "a calculated one from the Alexandria database"}, "ground_state": {"method": "r²SCAN", "program": "dft", "energy_above_hull_meV_per_atom": 29, "magnetic_order": "antiferromagnetic", "kind_of_order_is_decided_in_this_method": null}, "notes_on_the_results": {"notes": ["By Löwdin's projections in the DFT code, Ir's d orbitals hold 6.53 electrons, and dxy + dx²−y² − (dxz + dyz)/2 − dz² is −0.03, with z along the axis of Vzz. These counts move charge from anions to cations, so they compare only between sites with like neighbours, and to about 0.03 electron. A positive imbalance makes Vzz more positive, but uneven p orbitals, which aren't counted, often outweigh it.", "The gradient at Ir is less sure than the known error says.", "The remaining notes are on the crystal's structure and ground state.", "The magnetic order is undecided, since the states that were compared may fill their orbitals differently.", "The ground state's band edges weren't searched for again with spin–orbit coupling, so its gap with that may be too wide.", "Without a U, the gap in r²SCAN of a compound with moments on an open d shell can be several times too narrow.", "We don't give a verdict on whether the magnetic order is decided, which is in doubt."]}, "run_times": {"this_property": ["r²SCAN single point with electric field gradients (36 atoms, 90 k-points, spin-polarised): 77 s on 16 vCPUs (Intel Xeon).", "r²SCAN single point (36 atoms, 90 k-points, spin-polarised): 37 s on 16 vCPUs (AMD EPYC).", "Together these used 30 vCPU-minutes."]}}